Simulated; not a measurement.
{"formula": "ScHf4N5", "space_group": "I4/m", "property": "electric field gradients and quadrupole couplings", "method": {"name": "r²SCAN", "program": "dft", "known_error": "In our tests on 74 crystals, 83 quadrupole couplings of various elements lay typically 10% from the measured ones, and within 25% four times in five, though small ones can be far off."}, "notes": ["The gradients are for atoms at rest. Vzz is the tensor's principal value of largest size. A coupling is the size of eQVzz/h, for the isotope's tabulated quadrupole moment Q (Stone, IAEA, INDC(NDS)-0833, 2021). A site's number counts its element's sites in the structure's order.", "Spin–orbit coupling is left out, which can move the gradients at and beside Hf. In our tests it moved some heavy elements' by next to nothing, and Bi's in Bi₂Se₃ by over half."], "caution": "Some of these results are doubtful; see the notes after them.", "values": {"sites": {"Sc": {"Vzz_1e21_V_per_m2": -0.32, "asymmetry": 0.0, "Vzz_axis": "along c (towards a neighbouring N)", "isotope": "45Sc", "quadrupole_coupling_size_MHz": 1.7, "highest_NQR_line_MHz": 0.364}, "Hf": {"Vzz_1e21_V_per_m2": 1.16, "asymmetry": 0.38, "isotope": "177Hf", "quadrupole_coupling_size_MHz": 94.1, "highest_NQR_line_MHz": 19.9}, "N1": {"Vzz_1e21_V_per_m2": -0.28, "asymmetry": 0.0, "isotope": "14N", "quadrupole_coupling_size_MHz": 0.136, "highest_NQR_line_MHz": 0.102}, "N2": {"Vzz_1e21_V_per_m2": 0.14, "asymmetry": 0.79, "isotope": "14N", "quadrupole_coupling_size_MHz": 0.07, "highest_NQR_line_MHz": 0.066}}}, "structure": {"cell": {"a": 7.139, "c": 4.519}, "sites": [["Sc", "2a", 0, 0, 0], ["Hf", "8h", 0.201, 0.3974, 0], ["N", "2b", 0, 0, 0.5], ["N", "8h", 0.0987, 0.6992, 0]], "relaxed_in": "r²SCAN", "starting_structure": "a calculated one from the Alexandria database"}, "ground_state": {"method": "r²SCAN", "program": "dft", "energy_above_hull_meV_per_atom": 10, "magnetic_order": "none"}, "notes_on_the_results": {"notes": ["At Hf, N1 and N2, a coarser mesh of k-points may change the gradient by up to a quarter, or by 0.04 × 10²¹ V/m² where it is small."]}, "run_times": {"this_property": ["r²SCAN single point with electric field gradients, 2 runs (10 atoms): 13 s (2,048 k-points) and 20 s (4,000 k-points) on 16 vCPUs (AMD EPYC)."]}}